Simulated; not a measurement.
{"formula": "BaRu(BO3)2", "space_group": "R-3c", "property": "electric field gradients and quadrupole couplings", "method": {"name": "r²SCAN", "program": "dft", "known_error": "In our tests on 74 crystals, none a known magnet or with a U, 83 quadrupole couplings lay typically 10% from the measured ones, but small ones can be far off, and in four salts with nearly degenerate d orbitals Fe's Mössbauer splittings were mostly 1.6 to 3 times too large."}, "notes": ["The gradients are for atoms at rest. Vzz is the tensor's principal value of largest size. A coupling is the size of eQVzz/h, for the isotope's tabulated quadrupole moment Q (Stone, IAEA, INDC(NDS)-0833, 2021).", "The gradients are those of the magnetic state, whose order, uneven filling of the orbitals or slight distortion can give a site a gradient or an asymmetry that the structure's symmetry forbids. Where it makes a site's atoms differ, the largest is given. An NQR line leaves out the hyperfine field of that order, which would split it.", "The remaining notes are on the crystal's structure and ground state.", "r²SCAN can choose the wrong magnetic order, or give one to a crystal that really has none."], "caution": "The crystal's structure or ground state is in some doubt; see the notes after the results.", "structure": {"cell": {"a": 5.008, "c": 34.164}, "sites": [["Ba", "6a", 0, 0, 0.25], ["Ru", "6b", 0, 0, 0], ["B", "12c", 0, 0, 0.1356], ["O", "36f", 0.0298, 0.4388, 0.2996]], "relaxed_in": "r²SCAN", "starting_structure": "a calculated one from the Open Quantum Materials Database"}, "values": {"sites": {"Ba": {"Vzz_1e21_V_per_m2": -6.15, "asymmetry": 0.0, "isotope": "137Ba", "quadrupole_coupling_size_MHz": 35.1, "highest_NQR_line_MHz": 17.5}, "Ru": {"Vzz_1e21_V_per_m2": -21.0, "asymmetry": 0.0, "isotope": "101Ru", "quadrupole_coupling_size_MHz": 234, "highest_NQR_line_MHz": 70.2}, "B": {"Vzz_1e21_V_per_m2": 2.67, "asymmetry": 0.0, "Vzz_axis": "along c", "isotope": "11B", "quadrupole_coupling_size_MHz": 2.62, "highest_NQR_line_MHz": 1.31}, "O": {"Vzz_1e21_V_per_m2": 8.02, "asymmetry": 0.68, "isotope": "17O", "quadrupole_coupling_size_MHz": 4.97, "highest_NQR_line_MHz": 1.39}}}, "ground_state": {"method": "r²SCAN", "program": "dft", "energy_above_hull_meV_per_atom": 69, "magnetic_order": "antiferromagnetic"}, "notes_on_the_results": {"notes": ["By Löwdin's projections, B's p orbital along the axis of Vzz holds 0.53 electrons, and the two across it 0.64 each on average. These counts move charge from anions to cations, so they compare only between sites with like neighbours, and to about 0.03 electron. In our tests an imbalance of under 0.2 electron followed the gradient poorly.", "The remaining notes are on the crystal's structure and ground state.", "Without a U, the gap in r²SCAN of a compound with moments on an open d shell can be several times too narrow.", "The ground state leaves out spin–orbit coupling, which is strong on Ru, and can change or remove the moments, and with them the order and any gap."]}, "run_times": {"this_property": ["r²SCAN single point with electric field gradients (20 atoms, 200 k-points, spin-polarised): 29 s on 16 vCPUs (Intel Xeon).", "r²SCAN single point (20 atoms, 200 k-points, spin-polarised): 29 s on 16 vCPUs (Intel Xeon).", "Together these used 15 vCPU-minutes."]}}